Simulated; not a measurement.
{"formula": "C15H12N2O4S", "space_group": "P-1", "property": "band gap", "method": {"name": "HSE06, without phonons or spin–orbit coupling, but for the values that name the coupling", "program": "dft", "known_error": ""}, "notes": ["Coordinates of k are in the reciprocal axes of the conventional cell."], "values": {"band_gap_eV": 2.38, "gap_type": "indirect, but nearly direct", "valence_top_at": "zone-boundary point k = (0.5, 0, −0.5)", "conduction_bottom_at": "zone-boundary point k = (0, 0, 0.5)", "least_direct_gap_eV": 2.4, "least_direct_gap_at": "zone-boundary point k = (0.5, 0, −0.5)", "band_gap_with_spin_orbit_eV": 2.38}, "structure": {"cell": {"a": 7.986, "b": 9.456, "c": 10.066, "alpha": 106.45, "beta": 96.96, "gamma": 113.54}, "sites": [["C", "2i", 0.0096, 0.2613, 0.1263], ["C", "2i", 0.0694, 0.4341, 0.1944], ["C", "2i", 0.0843, 0.2251, 0.0133], ["C", "2i", 0.1357, 0.7843, 0.6924], ["C", "2i", 0.1582, 0.631, 0.6806], ["C", "2i", 0.1915, 0.5299, 0.1329], ["C", "2i", 0.2114, 0.1751, 0.6438], ["C", "2i", 0.2614, 0.8175, 0.2819], ["C", "2i", 0.2762, 0.7069, 0.1665], ["C", "2i", 0.295, 0.0904, 0.4358], ["C", "2i", 0.3091, 0.9852, 0.3121], ["C", "2i", 0.3314, 0.2414, 0.4203], ["C", "2i", 0.3441, 0.3486, 0.6563], ["C", "2i", 0.3708, 0.2306, 0.2885], ["C", "2i", 0.3844, 0.7681, 0.0761], ["H", "2i", 0.0142, 0.7562, 0.6082], ["H", "2i", 0.0674, 0.1061, 0.9464], ["H", "2i", 0.0642, 0.1464, 0.6009], ["H", "2i", 0.179, 0.5783, 0.5765], ["H", "2i", 0.1987, 0.769, 0.359], ["H", "2i", 0.2285, 0.1618, 0.748], ["H", "2i", 0.2636, 0.8792, 0.6844], ["H", "2i", 0.2778, 0.661, 0.7668], ["H", "2i", 0.3095, 0.4368, 0.7278], ["H", "2i", 0.3787, 0.0415, 0.1264], ["H", "2i", 0.4024, 0.3177, 0.2344], ["H", "2i", 0.4914, 0.377, 0.6981], ["O", "2i", 0.0102, 0.4961, 0.3082], ["O", "2i", 0.1097, 0.8548, 0.8307], ["O", "2i", 0.2528, 0.0529, 0.5511], ["O", "2i", 0.3237, 0.3689, 0.52], ["N", "2i", 0.3578, 0.0777, 0.2251], ["N", "2i", 0.4809, 0.8203, 1.0066], ["S", "2i", 0.231, 0.4026, 0.9921]], "relaxed_in": "r²SCAN+rVV10", "starting_structure": "a measured one from the Crystallography Open Database"}, "ground_state": {"method": "r²SCAN+rVV10", "program": "dft", "energy_above_hull_meV_per_atom": 336, "band_gap_eV": 1.8, "magnetic_order": "none"}, "notes_on_the_results": {"notes": ["Spin–orbit coupling doesn't change the gap in r²SCAN on this structure, and so is taken not to change HSE06's."]}, "run_times": {"this_property": ["HSE06 single point with band energies (68 atoms, 18 k-points, bands at 6 k-points): 47 s on 32 vCPUs (Intel Xeon).", "r²SCAN single point, 2 runs (68 atoms): 11 s (18 k-points) and 22 s (60 k-points) on 16 vCPUs (AMD EPYC).", "r²SCAN single point with band energies, 2 runs (68 atoms, 18 k-points): 29 s (bands at 44 k-points) and 36 s (bands at 95 k-points) on 16 vCPUs.", "r²SCAN+SOC single point with band energies (68 atoms, 18 k-points, with a search for the band edges over many further k-points): 25 s on 16 vCPUs (AMD EPYC).", "Together these used 58 vCPU-minutes.", "Of these, the runs added for a study of the band edges with spin–orbit coupling (methods run: r²SCAN, r²SCAN+SOC) used 33 vCPU-minutes.", "A calculation may also rest on runs that weren't added for it."]}}